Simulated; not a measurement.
{"formula": "C14H15ClN2", "space_group": "P2_1", "property": "relaxed structure and formation energy", "method": {"name": "r²SCAN+rVV10", "program": "dft", "known_error": "On molecular and organic crystals with hydrogen in our tests, none with a Hubbard U, it put 14 formation energies 0.1 eV per atom below their measured enthalpies, and made volumes 5% too small, on average. Its competing phases and elements may have used any of our builds. Put on one zero, their energies agreed within 0.13 meV per atom in nine of ten, but about one magnetic run in fifty ended in another state."}, "notes": ["The hull is built from a list of measured and predicted phases of these elements, in the same method. Most of those were relaxed by a learned potential and then loosely by DFT, which in a few left the potential's cell as it was.", "The formation energy leaves out zero-point energy, which matters with so much hydrogen, and in our tests those of compounds rich in N–H bonds lay 0.06 to 0.19 eV per atom below their measured enthalpies.", "The cohesive energy is relative to free atoms, and not to free molecules.", "An organic compound can lie far above the hull and still keep, since its bonds change only over high barriers.", "The groups are judged by their atoms' distances, and leave out bonds to metals.", "A label such as C1 counts that element's sites, in the structure's order.", "The formation energy is relative to graphite, H₂ molecules, N₂ molecules and Cl₂ molecules.", "Our list of phases has no other structure of this formula, so none was compared.", "In a crystal of molecules, the gap in r²SCAN+rVV10 was typically 35 to 45% narrower than by G₀W₀ in our tests."], "values": {"formation_energy_eV_per_atom": -0.052, "energy_above_hull_meV_per_atom": 207, "cohesive_energy_eV_per_atom": 4.86, "band_gap_eV": 3.5, "gap_is_direct": false, "least_direct_gap_eV": 3.55, "density_g_per_cm3": 1.32, "volume_Å3_per_atom": 9.72, "magnetic_order": "none", "covalent_groups_of_non_metals_per_formula_unit": {"C14H15ClN2": 1}, "dimensions_of_bonding": 0, "is_polar": true, "nearest_neighbours_Å": {"H–N": 1.02, "C–H": 1.08, "C–N": 1.15, "C–C": 1.38, "C–Cl": 1.74}, "neighbours": {"C1": "2 C at 1.39 and 1.40 Å and 1 N at 1.39 Å", "C2, C5 and C8": "1 H at 1.08 Å and 2 C at 1.38 to 1.40 Å (C–C–C 118 to 120°)", "C3": "3 C (1 at 1.38, 1 at 1.40 and 1 at 1.51 Å)", "C4": "1 N at 1.15 Å and 1 C at 1.47 Å (N–C–C 177°)", "C6": "2 C at 1.39 and 1.40 Å (122° apart) and 1 Cl at 1.74 Å", "C7": "1 H at 1.09 Å, 1 N at 1.46 Å and 2 C at 1.47 and 1.57 Å", "C9, C11, C12, C13 and C14": "2 H at 1.09 to 1.10 Å (106 to 107° apart) and 2 C at 1.52 to 1.55 Å (C–C–C 110 to 113°)", "C10": "4 C at 1.51 to 1.57 Å", "H1, H3, H4, H5, H6, H7, H8, H9, H10, H11, H12, H13, H14 and H15": "1 C at 1.08 to 1.10 Å", "H2": "1 N at 1.02 Å, facing 1 N at 2.01 Å (N–H···N 156°)", "N1": "1 C at 1.15 Å", "N2": "1 H at 1.02 Å and 2 C at 1.39 and 1.46 Å (C–N–C 107°)", "Cl": "1 C at 1.74 Å"}, "lowest_mixture_of_other_formulas": [{"formula": "C", "share_of_atoms": 0.375}, {"formula": "CH4", "space_group": "I-43m", "share_of_atoms": 0.312, "formation_energy_eV_per_atom": -0.258, "structure_is_from": "the Materials Project"}, {"formula": "NH4Cl", "space_group": "P-43m", "share_of_atoms": 0.188, "formation_energy_eV_per_atom": -0.706, "structure_is_from": "the Materials Project"}, {"formula": "NH3", "space_group": "P2_13", "share_of_atoms": 0.125, "formation_energy_eV_per_atom": -0.365, "structure_is_from": "the Materials Project"}], "energy_above_that_mixture_meV_per_atom": 207}, "structure": {"cell": {"a": 7.093, "b": 6.854, "c": 12.884, "beta": 96.84}, "sites": [["C", "2a", 0.0204, 0, 0.2289], ["C", "2a", 0.0236, 0.7803, 0.8852], ["C", "2a", 0.0703, 0.189, 0.2015], ["C", "2a", 0.0916, 0.1872, 0.442], ["C", "2a", 0.1237, 0.3979, 0.83], ["C", "2a", 0.1702, 0.6779, 0.9432], ["C", "2a", 0.2192, 0.1117, 0.3693], ["C", "2a", 0.2199, 0.4897, 0.9172], ["C", "2a", 0.2296, 0.4717, 0.3087], ["C", "2a", 0.237, 0.2574, 0.2771], ["C", "2a", 0.4039, 0.5312, 0.3832], ["C", "2a", 0.4003, 0.7806, 0.6978], ["C", "2a", 0.4241, 0.2144, 0.2311], ["C", "2a", 0.4149, 0.9943, 0.667], ["H", "2a", 0.0122, 0.4268, 0.0922], ["H", "2a", 0.0834, 0.8401, 0.3655], ["H", "2a", 0.0987, 0.5004, 0.3433], ["H", "2a", 0.1618, 0.251, 0.8092], ["H", "2a", 0.2244, 0.5608, 0.2378], ["H", "2a", 0.2747, 0.7565, 0.7375], ["H", "2a", 0.2889, 0.037, 0.6146], ["H", "2a", 0.3349, 0.4157, 0.9641], ["H", "2a", 0.3563, 0.0807, 0.4144], ["H", "2a", 0.3797, 0.6909, 0.6269], ["H", "2a", 0.3922, 0.685, 0.4041], ["H", "2a", 0.417, 0.2915, 0.1561], ["H", "2a", 0.4077, 0.4479, 0.4563], ["H", "2a", 0.4322, 0.0586, 0.2137], ["H", "2a", 0.4187, 0.086, 0.7371], ["N", "2a", -0.0135, 0.2382, 0.4982], ["N", "2a", 0.1369, 0.937, 0.317], ["Cl", "2a", 0.2971, 0.7911, 0.051]], "relaxed_in": "r²SCAN+rVV10", "before_relaxation": {"source": "a measured one from the Crystallography Open Database", "space_group": "P2_1", "cell": {"a": 7.248, "b": 7.071, "c": 13.083, "beta": 98.02}, "sites": [["C", "2a", 0.015, 0, 0.231], ["C", "2a", 0.0257, 0.7647, 0.8845], ["C", "2a", 0.0661, 0.1797, 0.2027], ["C", "2a", 0.1018, 0.1864, 0.4435], ["C", "2a", 0.1274, 0.4019, 0.8273], ["C", "2a", 0.1712, 0.6665, 0.9412], ["C", "2a", 0.2178, 0.1092, 0.369], ["C", "2a", 0.2215, 0.4896, 0.9143], ["C", "2a", 0.2272, 0.4569, 0.3064], ["C", "2a", 0.2334, 0.2477, 0.2774], ["C", "2a", 0.4033, 0.5193, 0.3764], ["C", "2a", 0.4113, 0.7726, 0.7008], ["C", "2a", 0.4132, 0.204, 0.2314], ["C", "2a", 0.4245, 0.9802, 0.6741], ["H", "2a", 0.0087, 0.3842, 0.0951], ["H", "2a", 0.089, 0.863, 0.3622], ["H", "2a", 0.1197, 0.4794, 0.3413], ["H", "2a", 0.1594, 0.2806, 0.8088], ["H", "2a", 0.2127, 0.5326, 0.2439], ["H", "2a", 0.3045, 0.753, 0.7367], ["H", "2a", 0.3144, 0.017, 0.6275], ["H", "2a", 0.3191, 0.4274, 0.9544], ["H", "2a", 0.3424, 0.0791, 0.4045], ["H", "2a", 0.3925, 0.6988, 0.6377], ["H", "2a", 0.3959, 0.6535, 0.3907], ["H", "2a", 0.4059, 0.2634, 0.1641], ["H", "2a", 0.4124, 0.452, 0.4415], ["H", "2a", 0.4222, 0.0685, 0.2216], ["H", "2a", 0.4291, 0.0554, 0.7364], ["N", "2a", 0.011, 0.2389, 0.5016], ["N", "2a", 0.1326, 0.9402, 0.3191], ["Cl", "2a", 0.2948, 0.7735, 0.0499]]}}, "measured": ["Measured at 291 K: a = 7.248 Å, b = 7.071 Å, c = 13.083 Å and β = 98.02° (Chem.Commun., 2012; COD 7107660). The relaxed volume is 6.3% smaller. In the measured cell, the relaxed fractional coordinates put every atom but H within 0.19 Å of its measured place, and every H within 0.26 Å. A measured place of H is often rough, above all where it was found with X-rays, which hardly see H and put it too near the atom that it is bonded to."], "notes_on_the_results": {"notes": ["DFT reaches this structure both by itself and after a learned potential has taken the relaxation's first steps. No distortion of lower symmetry was looked for, except any that an order of spins or orbitals brings, so the crystal may be unstable against one.", "Its volume ends 6% smaller than in the measured structure from which it began. The calculation leaves out thermal and zero-point expansion.", "The strongest bonds, judged by their lengths, form separate C₁₄H₁₅N₂Cl groups, and the shortest contact between those is H–N at 2.01 Å. Between atoms other than H it is N–N at 2.96 Å.", "No moments survive from a start with parallel spins.", "The band gap is indirect, from the zone-boundary point k = (0.5, 0, −0.5) to a point near k = (0.02, 0.32, −0.01). The least direct gap lies at the zone-boundary point k = (0.5, 0, 0). Here k is in the reciprocal axes of the conventional cell."]}, "run_times": {"relaxation_and_ground_state": ["The learned potential PET-MAD, first guess at the structure, which DFT may not use (64 atoms): 26 s on 4 vCPUs (Intel Xeon).", "r²SCAN+rVV10 single point, 2 runs (64 atoms, 18 k-points, spin-polarised): 21 to 22 s each on 16 vCPUs (AMD EPYC).", "r²SCAN+rVV10 relaxation, 4 runs (64 atoms): from 24 s (12 k-points, 7 steps) to 34 s (18 k-points, 12 steps) on 16 vCPUs (AMD EPYC), summing to 1.9 min.", "r²SCAN+rVV10 single point with band energies, 3 runs (64 atoms, 18 k-points): from 25 s (bands at 27 k-points) to 39 s (bands at 67 k-points) on 16 vCPUs (AMD EPYC), summing to 99 s.", "Together these used 71 vCPU-minutes."]}}